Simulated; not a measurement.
{"title": "Selective deposition: binding and first reactions of toluidine [p-toluidine] on amorphous Si₃N₄ with 4.3 NH₂ and 4.3 NH per nm²", "notation": "A star marks what is bound to the surface.", "series": [{"series": "Selective deposition: toluidine [p-toluidine] on each surface", "what_changes": "the surface"}, {"series": "Selective deposition: each inhibitor on amorphous Si₃N₄ with 4.3 NH₂ and 4.3 NH per nm²", "what_changes": "the inhibitor"}], "method": {"slab": "The slab was cut from a glass that learned NEP potentials quenched from the melt, and that r²SCAN+rVV10 relaxed to zero stress. Its lower part is held, and the cut bonds there are capped with H. The learned PET-MAD-S 1.6 annealed both the glass and the slab's top, and r²SCAN+rVV10 then chose among several forms. For this record DFT relaxed all but the 39 held atoms of the slab's 105 (Si₃₁N₄₆H₂₈), in a periodic cell of 10.73 by 10.87 Å at 87° (1.16 nm²) that is 30 Å high.", "dft": "Plane-wave PAW DFT, with a cutoff of 510 eV (around which the plane waves fade out), the Γ point alone, Gaussian smearing of 0.01 eV and a dipole correction. Each gas is one molecule in a box, at the same cutoff. Structures were converged on r²SCAN+rVV10's own forces, to 0.03 eV/Å unless a doubt says otherwise, by our optimiser, in which a learned potential only chooses the next point. Each energy is then a single point with a search for lower electronic states, magnetic ones included. The values in HSE06-D3(BJ), optB88-vdW, rev-vdW-DF2 and ωB97M-V are such single points on r²SCAN+rVV10's structures, and not those methods' own minima or saddles.", "search_for_poses": "Poses of the whole molecule were proposed by the learned potential PET-MAD-S 1.6.0 and another learned potential, from 240 starts and by brief heating. DFT relaxed 7 of the lowest. The bound state is the lowest that stayed whole, of those and of the reactions' own starts, and a lower one may exist.", "search_for_reactions": "The sorts of reaction were chosen by rule, from the molecule's groups and the face's sites. Each was searched with the potential PET-MAD (PET-MAD-S 1.6, learned from r²SCAN without spin), with D3(BJ) added, from many docked starts at a few sites of each kind and from the lowest poses, by climbing from half-made bonds and by driving them. A second search with a learned potential proposed further paths. DFT followed the likeliest paths of the likeliest sorts, going by their tops and by how firmly their products are held. A product is its own path's, and a lower one may lie at another site. A saddle has a negative curvature in DFT, and was followed down on both sides. No barrier was searched for between the gas, the bound state and a path's own start. A lower path, or another reaction altogether, may exist.", "warnings": "The optimiser's points go through the program's interface for dynamics, which can warn of a trajectory's energy whenever the search jumps to an unrelated structure. A real change of electronic state at a given structure shows against its single point, and is then listed as a doubt.", "states": "All of these are r²SCAN+rVV10's, unless a key names another method. An atom's number is its place in the cell, and a bonded neighbour is any atom within about 1.3 times the sum of the covalent radii, which at a saddle can be a mere contact. Energies count from the surface before the step, with any arriving gas far away. An imaginary wavenumber is from DFT's curvature along a direction that the optimiser's model gave, so its size is a lower limit. A slab's gap and edges are those of the whole thin slab at its k-points, surface states and underside included, so they aren't the material's own. Where a molecule has no bound empty level, its LUMO is a state of its box. The dipole is the whole cell's, and is positive where its positive end is on top. Lists of vibrations hold the other atoms still, and so can give a smaller imaginary one. Positions are those of the molecule and the atoms that hold it, with the vacuum along +z."}, "known_errors": ["This method's transition states missed our check against measurements: r²SCAN+rVV10 put 18 of 19, mostly of small molecules on silicon and metals, lower against the gas than experiments do, and was off by 0.38 eV on average (76% of their mean size, or 3.7 decades in a rate at 250 °C), and rev-vdW-DF2 by 0.30 eV (59%). A second check judged r²SCAN+rVV10's mean errors by pass marks that we fixed beforehand. Its measurements are mostly of small molecules, and its desorptions mostly of weakly bound ones, near 200 K. The 55 free-energy barriers to desorption from metals were 22% off, mostly too high, which passes, but is no better than guessing one value for all (rev-vdW-DF2 was 30% off, mostly too low, and misses). Without Au and Ag r²SCAN+rVV10's error is 32%, which would miss. The 31 on bare oxides and graphite were 18% off, which passes (rev-vdW-DF2 was 29% off, and misses). The 20 prefactors of desorption were 1.5 decades off, mostly too high, which only just passes, but is no better than guessing one value for all. The 16 free-energy barriers to a first reaction on metals were 26% off, mostly too low, which misses (rev-vdW-DF2 was 26% off, mostly too low, and misses). The 14 free-energy barriers to a layer's decomposition on metals were 51% off, mostly too high, which misses, and is no better than guessing one value for all (rev-vdW-DF2 was 50% off, and misses). The worst was four times too high, in a perfect layer that left its fragments no free site, and 3 more layers gave no value. The 10 chances that a precursor reacts at a collision were 4.2 decades off, too high in 8, which misses, and is no better than guessing one value for all (rev-vdW-DF2 was 4.0 decades off, too high in 8, and misses). About half of those references are our estimates from the dose that saturates a face, whereas the calculation is for its best site. The 12 chances that H₂ or CH₄ reacts at a collision with a metal were 1.6 decades off, too high in 12, which passes (rev-vdW-DF2 was 1.0 decades off, too high in 10, and passes). The 43 full layers' densities were 27% off, which misses. On metals the outcome was right for 42 of 43 molecules that react on heating, and 18 of 27 that leave whole, which misses. Another 5 of its slowest cases hadn't ended. No rate was checked for a precursor of Mo, Ru or Hf, on a native oxide, or for any precursor on a layer.", "In r²SCAN+rVV10, 39 bound states moved by 0.02 eV on average (1% of the binding), and by 0.2 eV at most. The tops of 34 fastest reactions moved by 0.11 eV (11% of the barrier): four were lower by 0.1 to 0.5 eV, and three were higher, the worst by 0.8 and 1.2 eV. Once a slower reaction's top fell by 0.5 eV, which made it the fastest. Both searches share their potentials and their rules for sites, so they can miss the same path.", "Outside the rates, energies are electronic ones, extrapolated to no smearing, with no zero-point, thermal or entropy terms and no spin–orbit coupling. They hold for this slab and coverage, and the slab's size wasn't varied for this case.", "The face is one ideal slab, without steps, defects or impurities other than any that its description names, and it carries one such molecule in each cell.", "These are calculated steps on ideal slabs, and no forecast of whether or where a film grows, even where the methods agree. A rule that we built on such steps called 22 of 50 published cases of selective deposition rightly (44%), where always saying “no selectivity” gets 25.", "The Si₃N₄ slab isn't in its lowest form. The values here count from the slab as it was prepared, unless they say otherwise."], "doubts": ["This is one patch of 1.2 nm² of one glass, whose sites differ from each other and from other patches'. Its top has tetrahedra that share an edge, which may be unusually reactive."], "binding": {"value": {"quantity": "adsorption energy, which is negative where it binds. With its sign turned it's the barrier to desorption, if none lies in the way of adsorption", "eV": {"r²SCAN+rVV10": -0.91, "HSE06-D3(BJ)": -1.0, "optB88-vdW": -0.99, "rev-vdW-DF2": -0.83, "ωB97M-V": -0.95}, "agreement": "The slab's 5 methods with dispersion agree on the sign, and span 0.17 eV, or 19% of r²SCAN+rVV10's value."}, "relaxed_poses_above_the_lowest_in_r²SCAN+rVV10_eV": "0.00, 0.02, 0.04, 0.05, 0.06, 0.09, 0.14. These are the relaxations' own energies, before any search for a lower magnetic state.", "held_by": "2 hydrogen bonds between its H and the face's N and 1 hydrogen bond between its N and the face's H", "shortest_distances_Å": {"its H to the face's N": 2.07, "its N to the face's H": 2.17}, "states": {"the surface alone": {"bonded_neighbours_Å": {"N72": "H90 1.01, Si69 1.74, Si59 1.75", "H105": "N103 1.01"}, "bader_charges_e": {"N72": -1.96, "H105": 0.38}, "gap_eV": {"r²SCAN+rVV10": 3.77, "HSE06-D3(BJ)": 4.4}, "band_edges_from_the_vacuum_eV": {"r²SCAN+rVV10": {"highest_filled": -4.53, "lowest_empty": -0.76}, "HSE06-D3(BJ)": {"highest_filled": -5.15, "lowest_empty": -0.75}}, "dipole_e_Å": 0.48}, "the free molecule": {"bonded_neighbours_Å": {"N111": "H119 1.01, H120 1.01, C110 1.39", "H120": "N111 1.01"}, "bader_charges_e": {"N111": -1.15, "H120": 0.38}, "homo_lumo_gap_eV": {"r²SCAN+rVV10": 4.11, "HSE06-D3(BJ)": 4.86}}, "the bound molecule": {"bonded_neighbours_Å": {"N72": "H90 1.01, Si69 1.75, Si59 1.77", "H105": "N103 1.02", "N111": "H119 1.02, H120 1.02, C110 1.39", "H120": "N111 1.02"}, "bader_charges_e": {"N72": -1.94, "H105": 0.42, "N111": -1.19, "H120": 0.43, "sum over the atoms from the gas": -0.02}, "gap_eV": {"r²SCAN+rVV10": 3.8, "HSE06-D3(BJ)": 4.55}, "dipole_e_Å": 0.22}}, "vibrations": {"method": "r²SCAN+rVV10, harmonic, with imaginary wavenumbers written as negative", "moving_atoms": "C7H12N3", "zero_point_energy_less_the_reactants_eV": 0.07, "wavenumbers_per_cm": [3556, 3497, 3449, 3344, 3321, 3158, 3147, 3136, 3131, 3104, 3069, 3009, 1691, 1650, 1610, 1545, 1496, 1479, 1457, 1400, 1383, 1341, 1310, 1237, 1233, 1202, 1193, 1140, 1127, 1053, 1034, 999, 987, 979, 959, 944, 850, 847, 827, 803, 758, 753, 733, 728, 703, 660, 643, 622, 572, 522, 484, 472, 437, 421, 361, 346, 338, 310, 191, 111, 98, 84, 58, 32, 22, -32]}, "positions_Å": "Si59 10.63 8.57 12.42; Si69 12.87 9.36 12.84; N72 11.60 8.78 13.88; H90 11.74 8.04 14.56; N103 12.14 12.75 14.84; H105 11.37 12.24 15.27; C106 5.55 8.04 18.05; C107 6.67 8.77 17.37; C108 7.96 8.24 17.33; C109 8.99 8.89 16.66; C110 8.76 10.11 16.01; N111 9.79 10.77 15.33; C112 7.47 10.66 16.08; C113 6.45 9.99 16.74; H114 4.84 7.62 17.32; H115 5.92 7.21 18.65; H116 4.97 8.70 18.70; H117 8.17 7.30 17.82; H118 9.98 8.46 16.63; H119 9.44 11.25 14.50; H120 10.52 10.13 15.03; H121 7.28 11.63 15.62; H122 5.46 10.44 16.77"}, "reactions": [{"sort": "scission of its N–H bond", "equation": "toluidine → C₇H₈N* + H*, by N–H scission, opening one of the face's Si–N bonds", "reacting_bonds": {"where_the_path's_search_began": "with the molecule's H brought to an N atom bonded to three Si, and its N to a Si atom bonded to four N, across the bond between those", "bonds_to_form": ["H119–N58", "N111–Si71"], "bonds_to_break": ["N111–H119", "N58–Si71"]}, "outcome": "One saddle was found on the path.", "values": [{"quantity": "barrier, from the bound molecule to the highest saddle", "eV": {"r²SCAN+rVV10": 1.54, "HSE06-D3(BJ)": 1.58, "optB88-vdW": 1.55, "rev-vdW-DF2": 1.48, "ωB97M-V": 1.61}, "agreement": "The slab's 5 methods with dispersion span 0.13 eV, or 8% of r²SCAN+rVV10's value."}, {"quantity": "energy of the highest saddle, from the reactants apart", "eV": {"r²SCAN+rVV10": 0.62, "HSE06-D3(BJ)": 0.57, "optB88-vdW": 0.56, "rev-vdW-DF2": 0.65, "ωB97M-V": 0.66}, "agreement": "The slab's 5 methods with dispersion agree on the sign, and span 0.10 eV, or 16% of r²SCAN+rVV10's value."}, {"quantity": "reaction energy with all the products on the surface, from the reactants apart", "eV": {"r²SCAN+rVV10": -1.27, "HSE06-D3(BJ)": -1.33, "optB88-vdW": -1.29, "rev-vdW-DF2": -1.11, "ωB97M-V": -1.29}, "agreement": "The slab's 5 methods with dispersion agree on the sign, and span 0.22 eV, or 17% of r²SCAN+rVV10's value."}], "states": [{"state": "the path's start", "is": "a minimum", "energy_eV": -0.91, "lengths_Å": {"H119–N58": 2.89, "N111–Si71": 3.8, "N111–H119": 1.02, "N58–Si71": 1.8}, "bonded_neighbours_Å": {"N58": "Si41 1.76, Si61 1.77, Si71 1.80", "Si71": "N103 1.72, N66 1.73, N70 1.79, N58 1.80", "N111": "H119 1.02, H120 1.02, C110 1.39", "H119": "N111 1.02"}, "bader_charges_e": {"N58": -2.38, "Si71": 3.17, "N111": -1.19, "H119": 0.41, "sum over the atoms from the gas": -0.02}, "gap_eV": {"r²SCAN+rVV10": 3.82, "HSE06-D3(BJ)": 4.54}, "dipole_e_Å": 0.22}, {"state": "the saddle", "is": "a saddle", "energy_eV": 0.62, "lengths_Å": {"H119–N58": 2.03, "N111–Si71": 1.96, "N111–H119": 1.03, "N58–Si71": 2.64}, "angles_deg": {"N111–H119–N58": 114, "Si71–N58–H119": 61, "H119–N111–Si71": 105, "N58–Si71–N111": 68}, "imaginary_wavenumber_per_cm": 106, "bonded_neighbours_Å": {"N58": "Si61 1.66, Si41 1.67", "Si71": "N103 1.72, N70 1.75, N66 1.76, N111 1.96", "N111": "H119 1.03, H120 1.07, C110 1.44, Si71 1.96", "H119": "N111 1.03"}, "bader_charges_e": {"N58": -2.27, "Si71": 3.12, "N111": -1.4, "H119": 0.46, "sum over the atoms from the gas": -0.05}, "gap_eV": {"r²SCAN+rVV10": 2.82, "HSE06-D3(BJ)": 3.73}, "dipole_e_Å": 0.93}, {"state": "the path's end", "is": "a minimum", "energy_eV": -1.27, "lengths_Å": {"H119–N58": 1.01, "N111–Si71": 1.74, "N111–H119": 2.04, "N58–Si71": 3.39}, "bonded_neighbours_Å": {"N58": "H119 1.01, Si61 1.69, Si41 1.70", "Si71": "N103 1.73, N70 1.74, N111 1.74, N66 1.78", "N111": "H120 1.02, C110 1.39, Si71 1.74", "H119": "N58 1.01"}, "bader_charges_e": {"N58": -2.04, "Si71": 3.21, "N111": -1.61, "H119": 0.41, "sum over the atoms from the gas": -0.42}, "gap_eV": {"r²SCAN+rVV10": 3.68, "HSE06-D3(BJ)": 4.24}, "dipole_e_Å": 0.41}], "vibrations_at_its_top": {"method": "r²SCAN+rVV10, harmonic, with imaginary wavenumbers written as negative", "moving_atoms": "C7H12N4Si", "zero_point_energy_less_the_reactants_eV": 0.06, "wavenumbers_per_cm": [3665, 3562, 3538, 3332, 3182, 3170, 3150, 3149, 3110, 3079, 3017, 2546, 1649, 1632, 1601, 1566, 1543, 1494, 1483, 1463, 1432, 1400, 1359, 1337, 1235, 1233, 1196, 1144, 1121, 1054, 1039, 1016, 1003, 991, 977, 955, 873, 867, 849, 843, 833, 817, 760, 747, 735, 678, 658, 614, 558, 557, 543, 519, 508, 468, 448, 429, 421, 409, 378, 361, 340, 320, 270, 226, 168, 145, 107, 53, 33, 25, 15, -31]}, "positions_Å": {"the saddle": "Si41 10.48 0.35 10.93; N58 10.27 1.40 12.21; Si61 9.39 2.81 12.24; N66 12.92 2.63 12.58; N70 13.24 -0.12 13.41; Si71 12.43 1.40 13.74; N103 12.92 2.24 15.16; C106 10.77 0.34 20.39; C107 10.81 0.43 18.89; C108 11.69 -0.34 18.14; C109 11.71 -0.28 16.75; C110 10.84 0.58 16.09; N111 10.88 0.63 14.65; C112 9.95 1.36 16.82; C113 9.94 1.28 18.20; H114 9.98 -0.34 20.71; H115 11.71 -0.05 20.78; H116 10.58 1.31 20.84; H117 12.38 -1.01 18.65; H118 12.42 -0.86 16.18; H119 10.07 1.07 14.21; H120 10.84 -0.39 14.33; H121 9.27 2.03 16.30; H122 9.24 1.90 18.76", "the path's end": "Si41 10.48 0.30 10.88; N58 10.13 1.42 12.11; Si61 9.31 2.89 12.24; N66 13.02 2.65 12.70; N70 13.40 -0.14 13.44; Si71 12.94 1.44 14.00; N103 14.08 2.02 15.17; C106 8.39 3.04 19.21; C107 9.18 2.54 18.05; C108 8.87 1.33 17.42; C109 9.63 0.85 16.36; C110 10.73 1.56 15.87; N111 11.44 1.05 14.79; C112 11.05 2.77 16.50; C113 10.28 3.24 17.56; H114 7.42 2.56 19.28; H115 8.91 2.86 20.16; H116 8.22 4.12 19.15; H117 8.02 0.75 17.77; H118 9.36 -0.09 15.88; H119 10.38 1.09 13.04; H120 11.16 0.08 14.61; H121 11.86 3.37 16.12; H122 10.55 4.19 18.01"}}, {"sort": "condensation of its N–H with the face's N–H group", "equation": "NH₂* + toluidine → C₇H₈N* + NH₃", "reacting_bonds": {"where_the_path's_search_began": "in place of an NH₂ bonded to one Si", "bonds_to_form": ["H120–N103", "Si71–N111"], "bonds_to_break": ["N111–H120"], "bonds_free_to_break_or_stay": ["Si71–N103"]}, "outcome": "Two saddles were found on the path.", "doubts": ["Some of these results are doubtful; see the notes after them."], "values": [{"quantity": "barrier, from the bound molecule to the highest saddle", "eV": {"r²SCAN+rVV10": 1.84, "HSE06-D3(BJ)": 1.81, "optB88-vdW": 1.73, "rev-vdW-DF2": 1.7, "ωB97M-V": 1.96}, "agreement": "The slab's 5 methods with dispersion span 0.26 eV, or 14% of r²SCAN+rVV10's value."}, {"quantity": "energy of the highest saddle, from the reactants apart", "eV": {"r²SCAN+rVV10": 0.92, "HSE06-D3(BJ)": 0.8, "optB88-vdW": 0.74, "rev-vdW-DF2": 0.87, "ωB97M-V": 1.01}, "agreement": "The slab's 5 methods with dispersion agree on the sign, and span 0.27 eV, or 29% of r²SCAN+rVV10's value."}, {"quantity": "reaction energy with all the products on the surface, from the reactants apart", "eV": {"r²SCAN+rVV10": -0.78, "HSE06-D3(BJ)": -0.86, "optB88-vdW": -0.87, "rev-vdW-DF2": -0.73, "ωB97M-V": -0.83}, "agreement": "The slab's 5 methods with dispersion agree on the sign, and span 0.14 eV, or 18% of r²SCAN+rVV10's value."}, {"quantity": "reaction energy with the by-product in the gas, from the reactants apart", "eV": {"r²SCAN+rVV10": -0.28, "HSE06-D3(BJ)": -0.35, "optB88-vdW": -0.34, "rev-vdW-DF2": -0.25, "ωB97M-V": -0.33}, "agreement": "The slab's 5 methods with dispersion agree on the sign, and span 0.10 eV, or 36% of r²SCAN+rVV10's value."}, {"quantity": "desorption energy of the by-product, which includes the surface's relaxation afterwards, with no barrier searched for", "eV": {"r²SCAN+rVV10": 0.51, "HSE06-D3(BJ)": 0.51, "optB88-vdW": 0.53, "rev-vdW-DF2": 0.48, "ωB97M-V": 0.5}, "agreement": "The slab's 5 methods with dispersion agree on the sign, and span 0.05 eV, or 10% of r²SCAN+rVV10's value."}], "states": [{"state": "saddle 1", "is": "a saddle", "energy_eV": 0.92, "lengths_Å": {"H120–N103": 1.07, "Si71–N111": 2.5, "N111–H120": 1.67, "Si71–N103": 1.86}, "angles_deg": {"N111–H120–N103": 131, "Si71–N103–H120": 97, "H120–N111–Si71": 62, "N103–Si71–N111": 68}, "imaginary_wavenumber_per_cm": 204, "bonded_neighbours_Å": {"Si71": "N66 1.75, N70 1.75, N103 1.86, N58 1.88", "N103": "H104 1.01, H105 1.03, H120 1.07, Si71 1.86", "N111": "H119 1.02, C110 1.36", "H120": "N103 1.07"}, "bader_charges_e": {"Si71": 3.12, "N103": -1.44, "N111": -1.26, "H120": 0.51}, "gap_eV": {"r²SCAN+rVV10": 2.78, "HSE06-D3(BJ)": 3.25}, "dipole_e_Å": 0.08}, {"state": "the path's end", "is": "a minimum", "energy_eV": -0.78, "lengths_Å": {"H120–N103": 1.01, "Si71–N111": 1.72, "N111–H120": 3.27, "Si71–N103": 3.98}, "bonded_neighbours_Å": {"Si71": "N111 1.72, N66 1.74, N70 1.78, N58 1.80", "N103": "H104 1.01, H120 1.01, H105 1.02", "N111": "H119 1.02, C110 1.38, Si71 1.72", "H120": "N103 1.01"}, "bader_charges_e": {"Si71": 3.18, "N103": -1.09, "N111": -1.63, "H120": 0.36}, "gap_eV": {"r²SCAN+rVV10": 3.63, "HSE06-D3(BJ)": 4.1}, "dipole_e_Å": 0.32}, {"state": "the surface after the step", "is": "a minimum", "lengths_Å": {"Si71–N111": 1.72}, "bonded_neighbours_Å": {"Si71": "N111 1.72, N66 1.74, N70 1.78, N58 1.79", "N111": "H119 1.01, C110 1.39, Si71 1.72"}, "bader_charges_e": {"Si71": 3.18, "N111": -1.58}, "gap_eV": {"r²SCAN+rVV10": 3.77, "HSE06-D3(BJ)": 4.27}, "band_edges_from_the_vacuum_eV": {"r²SCAN+rVV10": {"highest_filled": -4.77, "lowest_empty": -1.0}, "HSE06-D3(BJ)": {"highest_filled": -5.22, "lowest_empty": -0.95}}, "dipole_e_Å": 0.28}], "notes_on_the_results": {"doubts": ["In saddle 1 the molecule comes within 2.6 Å of its periodic image, so the values are those of a crowded layer."]}}], "rates": {"about": "Rates are by transition-state theory, from each named method's energies on r²SCAN+rVV10's structures, with a value for each temperature. The spread is the range of the methods' logarithms. rev-vdW-DF2 and optB88-vdW are close kin, so their agreement shows little. Gases are ideal, with their translation, rigid rotation, symmetry number and spin. Calculated vibrations are r²SCAN+rVV10's harmonic ones, of the whole molecule and of the surface's light atoms that it engages. A small imaginary one counts as real, and any under 50 cm⁻¹ is raised to that. Estimated vibrations come from a rule of ours, which turns a gas's rigid motions into soft vibrations and is fitted to calculated ones, so their prefactors are only typical ones. On 919 calculated states, most of them outside that fit, it misses the free energy's thermal part by 12% on average (about 13-fold in a rate at 280 °C), and by far more with bulky ligands, so it's shifted to match a like calculated state where there is one. Every site is taken to cover 0.2 nm², to match the calculated one, to ignore its neighbours and to trap each molecule that strikes it while it's empty. Desorption follows from that by detailed balance. “At once” marks a constant over kT/h, about 10¹³ s⁻¹, where this theory fails and no spread is given. A reaction's rate is how fast an unreacted site is converted for good, if that were its only reaction. A product can fall back until its by-product leaves, or until a further step uses it up, which is assumed to take a second. Only the time that a site spends unreacted is counted, so a rate can exceed that step's. The rate includes the wait for a molecule, so it can't exceed the collisions, and methods that all reach that limit may still differ on the barrier. Tunnelling, other conformers and a weakly bound molecule's free gliding are left out, so the spread isn't the whole error. These are single steps on an ideal face, and not rates of growth.", "celsius": [150, 250, 350, 450], "gas_pressure_Pa": 10, "log10_collisions_with_a_site_per_second": [4.4, 4.3, 4.3, 4.3], "the_whole_molecule": {"vibrations": "calculated", "entropy_of_adsorption_J_per_mol_K_at_250_C_and_1_bar": -188, "desorption": {"log10_prefactor_per_second_at_250_C": 18.0, "arrhenius_activation_energy_eV_at_250_C": {"r²SCAN+rVV10": 0.79, "rev-vdW-DF2": 0.71, "optB88-vdW": 0.87, "HSE06-D3(BJ)": 0.88, "ωB97M-V": 0.83}, "log10_rate_constant_per_second": {"r²SCAN+rVV10": [8.5, 10.3, 11.5, 12.4], "rev-vdW-DF2": [9.5, 11.1, 12.2, 13.0], "optB88-vdW": [7.6, 9.6, 10.9, 11.8], "HSE06-D3(BJ)": [7.4, 9.5, 10.8, 11.8], "ωB97M-V": [8.0, 9.9, 11.2, 12.1], "spread": [2.1, 1.6, 1.4, 1.2]}}, "log10_share_of_sites_taken_if_it_did_not_react": {"r²SCAN+rVV10": [-4.1, -6.0, -7.2, -8.1], "rev-vdW-DF2": [-5.1, -6.8, -7.9, -8.7], "optB88-vdW": [-3.2, -5.2, -6.6, -7.6], "HSE06-D3(BJ)": [-3.0, -5.1, -6.5, -7.5], "ωB97M-V": [-3.6, -5.6, -6.9, -7.8], "spread": [2.1, 1.7, 1.4, 1.2]}}, "reactions": [{"equation": "toluidine → C₇H₈N* + H*, by N–H scission, opening one of the face's Si–N bonds", "vibrations": "calculated", "over_its_transition_state_from_the_bound_molecule": {"log10_prefactor_per_second_at_250_C": 12.0, "arrhenius_activation_energy_eV_at_250_C": {"r²SCAN+rVV10": 1.52, "rev-vdW-DF2": 1.46, "optB88-vdW": 1.53, "HSE06-D3(BJ)": 1.56, "ωB97M-V": 1.59}, "log10_rate_constant_per_second": {"r²SCAN+rVV10": [-6.1, -2.6, -0.3, 1.4], "rev-vdW-DF2": [-5.4, -2.1, 0.2, 1.8], "optB88-vdW": [-6.2, -2.8, -0.4, 1.3], "HSE06-D3(BJ)": [-6.6, -3.0, -0.6, 1.1], "ωB97M-V": [-7.0, -3.3, -0.9, 0.9], "spread": [1.6, 1.2, 1.1, 0.9]}}, "log10_reverse_rate_constant_per_second": {"r²SCAN+rVV10": [-10.2, -5.9, -2.9, -0.8], "rev-vdW-DF2": [-8.7, -4.7, -1.9, 0.0], "optB88-vdW": [-9.6, -5.4, -2.6, -0.5], "HSE06-D3(BJ)": [-10.3, -6.0, -3.1, -0.9], "ωB97M-V": [-10.9, -6.4, -3.4, -1.3], "spread": [2.2, 1.7, 1.5, 1.3]}, "log10_chance_that_a_colliding_molecule_reacts_before_it_leaves": {"r²SCAN+rVV10": [-14.6, -13.0, -11.8, -11.1], "rev-vdW-DF2": [-14.9, -13.2, -12.0, -11.5], "optB88-vdW": [-13.8, -12.3, -11.3, -10.6], "HSE06-D3(BJ)": [-14.0, -12.5, -11.4, -10.7], "ωB97M-V": [-15.0, -13.3, -12.1, -11.2], "spread": [1.2, 1.0, 0.8, 0.9]}, "log10_rate_per_site_per_second_if_it_were_the_only_reaction": {"r²SCAN+rVV10": [-10.2, -8.6, -7.5, -6.8], "rev-vdW-DF2": [-10.5, -8.9, -7.7, -7.2], "optB88-vdW": [-9.4, -8.0, -7.0, -6.4], "HSE06-D3(BJ)": [-9.6, -8.1, -7.1, -6.4], "ωB97M-V": [-10.6, -8.9, -7.8, -7.0], "spread": [1.2, 0.9, 0.8, 0.8]}}, {"equation": "NH₂* + toluidine → C₇H₈N* + NH₃", "vibrations": "calculated and estimated", "over_its_transition_state_from_the_bound_molecule": {"log10_prefactor_per_second_at_250_C": 12.0, "log10_rate_constant_per_second": {"r²SCAN+rVV10": [-9.7, -5.5, -2.7, -0.7], "rev-vdW-DF2": [-8.1, -4.2, -1.6, 0.3], "optB88-vdW": [-8.4, -4.5, -1.8, 0.1], "HSE06-D3(BJ)": [-9.3, -5.2, -2.5, -0.5], "ωB97M-V": [-11.1, -6.7, -3.7, -1.5], "spread": [3.0, 2.5, 2.1, 1.8]}}, "log10_rate_per_site_per_second_if_it_were_the_only_reaction": {"r²SCAN+rVV10": [-13.8, -11.5, -9.9, -8.8], "rev-vdW-DF2": [-13.1, -11.0, -9.5, -8.4], "optB88-vdW": [-11.5, -9.7, -8.4, -7.5], "HSE06-D3(BJ)": [-12.4, -10.4, -9.0, -8.0], "ωB97M-V": [-14.8, -12.3, -10.6, -9.4], "spread": [3.3, 2.6, 2.2, 1.9]}}]}, "run_times": ["placing of the adsorbate's starts, by geometry alone: 4 s on 4 vCPUs (Intel Xeon).", "relaxations with a learned potential, and not DFT, 2 runs (122 atoms): 2 to 39 s each on one shared H100.", "anneals by molecular dynamics, and relaxations with a learned potential, and not DFT, 3 runs (118 to 122 atoms): 45 to 61 s each on one shared H100.", "search for poses with the learned potential PET-MAD-S 1.6.0 and D3 (122 atoms): 1,591 s on 16 vCPUs (Intel Xeon).", "r²SCAN+rVV10 relaxation, with the learned potential PET-MAD choosing the steps, 14 runs (105 to 122 atoms): 31 to 148 s each on 16 vCPUs (AMD EPYC, Intel Xeon).", "r²SCAN+rVV10 single point, with a search for lower electronic states, 16 runs (105 to 122 atoms): 37 to 256 s each on 16 vCPUs (AMD EPYC, Intel Xeon).", "r²SCAN+rVV10 relaxation of a molecule in the DFT code, with the learned potential PET-MAD choosing the steps, 2 runs (4 to 17 atoms): 22 to 60 s each on 8 vCPUs (AMD EPYC, Intel Xeon).", "r²SCAN+rVV10 single point of a molecule in the DFT code, with a search for lower electronic states, 2 runs (4 to 17 atoms): 52 to 60 s each on 8 vCPUs (Intel Xeon).", "search for the step's paths with the learned potential PET-MAD and D3(BJ), 2 runs (122 atoms): 5,267 to 9,204 s each on 16 vCPUs (AMD EPYC).", "first guesses at the step's saddles with the learned potential PET-MAD and D3(BJ), 2 runs (122 atoms): 346 to 590 s each on 16 vCPUs (AMD EPYC, Intel Xeon).", "searches for saddles and their ends with a learned potential, and not DFT, 6 runs (122 atoms): 37 to 277 s each on one shared H100.", "turning groups about their bonds, with no energies, 2 runs: 3 s each on 4 vCPUs (AMD EPYC).", "checks of the proposed structures with the learned potential PET-MAD and D3(BJ), 2 runs (122 atoms): 342 to 378 s each on 8 vCPUs (AMD EPYC).", "r²SCAN+rVV10 search for saddles and their ends in the DFT code, with the learned potential PET-MAD choosing the steps, 2 runs (122 atoms): 885 to 1,604 s each on 32 vCPUs (Intel Xeon).", "rev-vdW-DF2 single point of a molecule in the DFT code, with a search for lower electronic states, 2 runs (4 to 17 atoms): 21 to 80 s each on 8 vCPUs (Intel Xeon).", "optB88-vdW single point of a molecule in the DFT code, with a search for lower electronic states, 2 runs (4 to 17 atoms): 24 to 80 s each on 8 vCPUs (Intel Xeon).", "HSE06-D3(BJ) single point of a molecule in the DFT code, with a search for lower electronic states, 2 runs (4 to 17 atoms): 25 to 109 s each on 8 vCPUs (Intel Xeon).", "ωB97M-V single point of a molecule in the DFT code, with a search for lower electronic states, 2 runs (4 to 17 atoms): 68 to 306 s each on 8 vCPUs (Intel Xeon).", "rev-vdW-DF2 single point, with a search for lower electronic states, 2 runs (105 to 122 atoms): 24 to 90 s each on 16 vCPUs (AMD EPYC, Intel Xeon).", "optB88-vdW single point, with a search for lower electronic states, 2 runs (105 to 122 atoms): 27 to 44 s each on 16 vCPUs (AMD EPYC, Intel Xeon).", "HSE06-D3(BJ) single point, with a search for lower electronic states (105 atoms): 12 s on one H200.", "ωB97M-V single point, with a search for lower electronic states (105 atoms): 26 s on one H200.", "rev-vdW-DF2 single points on 3 structures in the DFT code, with a search for lower electronic states (122 atoms): 285 s on 16 vCPUs (Intel Xeon).", "optB88-vdW single points on 3 structures in the DFT code, with a search for lower electronic states (122 atoms): 115 s on 16 vCPUs (Intel Xeon).", "HSE06-D3(BJ) single points on 3 structures in the DFT code, with a search for lower electronic states (122 atoms): 438 s on 16 vCPUs (AMD EPYC).", "ωB97M-V single points on 3 structures in the DFT code, with a search for lower electronic states (122 atoms): 1,170 s on 16 vCPUs (AMD EPYC).", "r²SCAN+rVV10 search for saddles and their ends in the DFT code, with the learned potential PET-MAD choosing the steps (122 atoms): 1,066 s on 16 vCPUs (Intel Xeon).", "rev-vdW-DF2 single points on 5 structures in the DFT code, with a search for lower electronic states (122 atoms): 331 s on 16 vCPUs (Intel Xeon).", "optB88-vdW single points on 5 structures in the DFT code, with a search for lower electronic states (122 atoms): 219 s on 16 vCPUs (Intel Xeon).", "HSE06-D3(BJ) single points on 5 structures in the DFT code, with a search for lower electronic states (122 atoms): 556 s on 16 vCPUs (AMD EPYC).", "ωB97M-V single points on 5 structures in the DFT code, with a search for lower electronic states (122 atoms): 4,517 s on 16 vCPUs (Intel Xeon).", "r²SCAN+rVV10 force constants by finite differences in the DFT code, 9 runs (105 to 122 atoms): 137 to 1,896 s each on 16 vCPUs (AMD EPYC, Intel Xeon).", "r²SCAN+rVV10 force constants by finite differences in the DFT code (17 atoms): 1,597 s on 8 vCPUs (Intel Xeon).", "HSE06-D3(BJ) single point, with a search for lower electronic states (122 atoms): 139 s on 16 vCPUs (AMD EPYC).", "ωB97M-V single point, with a search for lower electronic states (122 atoms): 442 s on 16 vCPUs (AMD EPYC)."]}